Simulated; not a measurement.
{"formula": "Na4Al3Ge3O12Br", "space_group": "P-43n", "property": "second-order optical susceptibility", "method": {"name": "r²SCAN perturbation theory to third order, for the electrons at low frequency with the ions held", "program": "The DFT code, with our own scripts for the figures over directions", "known_error": "In our tests on 17 crystals with gaps over 1.5 eV in r²SCAN, a main entry was typically 15% from the one measured with infrared light and at worst 3 times it, in NaNO₂, and small entries were far rougher."}, "notes": ["The response has local fields but no excitons, and keeps r²SCAN's own gap, which is about 4.7 eV on its k-mesh, though a mesh can miss the band edges.", "d is half of χ⁽²⁾, in Voigt's notation with x, y and z along a, b and c. Symmetry, and Kleinman's at low frequency, gives the entries that aren't listed, and all change sign in the inverted crystal.", "A powder's d is Kurtz and Perry's root mean square over orientations, which ignores phase matching. The largest d is a size, without its sign.", "Miller's ratio is the powder's d over the cube of the mean linear susceptibility.", "A direction in square brackets is a lattice vector's.", "The remaining notes are on the crystal's structure and ground state.", "The gap in r²SCAN is typically 20 to 30% too narrow, by our tests."], "values": {"powder_d_pm_per_V": 0.59, "largest_d_with_pump_and_harmonic_polarised_alike_pm_per_V": 0.81, "light_polarised_for_that_d": "along [111]", "d_pm_per_V": {"d14": 0.7}, "refractive_index": 1.541, "miller_ratio_pm_per_V": 0.228}, "structure": {"cell": {"a": 9.091}, "sites": [["Na", "8e", 0.1807, 0.1807, 0.1807], ["Al", "6c", 0.25, 0.5, 0], ["Ge", "6d", 0.25, 0, 0.5], ["O", "24i", 0.0704, 0.3559, 0.6447], ["Br", "2a", 0, 0, 0]], "relaxed_in": "r²SCAN", "starting_structure": "a measured one from the Crystallography Open Database"}, "ground_state": {"method": "r²SCAN", "program": "dft", "energy_above_hull_meV_per_atom": 0, "magnetic_order": "none"}, "run_times": {"this_property": ["r²SCAN DFPT Raman tensors and χ⁽²⁾ with their ground state (46 atoms, 2×2×2 k-mesh, 3×3×3 k-mesh for the density and further k-points of its own for the field's response): 3.3 min on 16 vCPUs (Intel Xeon)."]}}